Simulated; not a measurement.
{"formula": "V2W3Cr2", "space_group": "R-3m", "property": "electric field gradients and quadrupole couplings", "method": {"name": "r²SCAN", "program": "dft", "known_error": "In our tests on 74 crystals, none a known magnet or with a U, 83 quadrupole couplings lay typically 10% from the measured ones, but small ones can be far off, and in four salts with nearly degenerate d orbitals Fe's Mössbauer splittings were mostly 1.6 to 3 times too large."}, "notes": ["The gradients are for atoms at rest. Vzz is the tensor's principal value of largest size. A coupling is the size of eQVzz/h, for the isotope's tabulated quadrupole moment Q (Stone, IAEA, INDC(NDS)-0833, 2021). A site's number counts its element's sites in the structure's order.", "Spin–orbit coupling is left out, which can move the gradients at and beside W. In our tests it moved some heavy elements' by next to nothing, and Bi's in Bi₂Se₃ by over half.", "We haven't compared a gradient at W1 and W2 with measurement, so the known error doesn't cover it.", "The gradients are those of the magnetic state, whose order, uneven filling of the orbitals or slight distortion can give a site a gradient or an asymmetry that the structure's symmetry forbids. Where it makes a site's atoms differ, the largest is given. An NQR line leaves out the hyperfine field of that order, which would split it.", "The remaining notes are on the crystal's structure and ground state.", "r²SCAN puts the magnetic metals Cr, Fe and Co too low in energy beside many of their compounds, so one that has been made can seem unstable, most of all where that element is among its competing phases."], "caution": "Some of these results are doubtful; see the notes after them.", "structure": {"cell": {"a": 4.274, "c": 18.554}, "sites": [["V", "6c", 0, 0, 0.4251], ["W", "3a", 0, 0, 0], ["W", "6c", 0, 0, 0.1435], ["Cr", "6c", 0, 0, 0.2868]], "relaxed_in": "r²SCAN", "starting_structure": "a calculated one from the Alexandria database"}, "values": {"sites": {"V": {"Vzz_1e21_V_per_m2": 0.53, "asymmetry": 0.0, "Vzz_axis": "along c (along its bonds to Cr and V)", "isotope": "51V", "quadrupole_coupling_size_MHz": 0.671, "highest_NQR_line_MHz": 0.144}, "W1": {"Vzz_1e21_V_per_m2": -2.88, "asymmetry": 0.0}, "W2": {"Vzz_1e21_V_per_m2": -2.04, "asymmetry": 0.0}, "Cr": {"Vzz_1e21_V_per_m2": 0.57, "asymmetry": 0.0, "isotope": "53Cr", "quadrupole_coupling_size_MHz": 2.06, "highest_NQR_line_MHz": 1.03}}}, "ground_state": {"method": "r²SCAN", "program": "dft", "energy_above_hull_meV_per_atom": 94, "magnetic_order": "ferrimagnetic", "kind_of_order_is_decided_in_this_method": false}, "notes_on_the_results": {"notes": ["By Löwdin's projections, V's d orbitals hold 3.88 electrons, and dxy + dx²−y² − (dxz + dyz)/2 − dz² is +0.02, with z along the axis of Vzz. These counts move charge from anions to cations, so they compare only between sites with like neighbours, and to about 0.03 electron. A positive imbalance makes Vzz more positive, but uneven p orbitals, which aren't counted, often outweigh it.", "At W1, W2 and Cr, a coarser mesh of k-points may change the gradient by up to a quarter, or by 0.04 × 10²¹ V/m² where it is small.", "The remaining notes are on the crystal's structure and ground state.", "DFT often gives a metal weak moments that the real one lacks, so this one's may not be real."]}, "run_times": {"this_property": ["r²SCAN single point with electric field gradients, 2 runs (7 atoms, spin-polarised): 43 s (2,048 k-points) and 80 s (5,324 k-points) on 16 vCPUs (AMD EPYC).", "r²SCAN single point (7 atoms, 1,350 k-points, spin-polarised): 37 s on 16 vCPUs (AMD EPYC).", "Together these used 43 vCPU-minutes."]}}